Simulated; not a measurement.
{"series": "on α-cristobalite SiO₂(101) with 4.9 single silanols per nm²: first GaL₃ binds at O–H and loses L as HL; and in this step H₂S replaces the grafted group's L with SH, releasing HL", "what_changes": "the ligand L", "about": "These values are gathered from the members' own records, and the series may have further members that aren't given here. A pair of members is compared in the methods that have both. The methods disagree on it if two put it in opposite orders, each by more than any stated margin, and it's otherwise too close to tell if one is within that margin. Signs are counted likewise. A percentage is null where the mean size is within the margin. Agreement between methods doesn't show that they're right.", "quantities": [{"quantity": "the barrier from the lowest earlier minimum on the surface to the saddle, in eV", "methods_and_checks": ["Plane-wave PAW DFT on slabs in VASP 6.6.1, with no zero-point terms. A learned potential proposed the structures, r²SCAN+rVV10 converged them, and any other method is a single point on those. This sort of step missed our check against measurements. Against 4 measured apparent activation energies, of silanes with silica's OH and of water with Al–CH₃, with zero-point terms added, r²SCAN+rVV10 was off by 0.27 eV on average (31% of their mean size), and too low in 2. On the same structures the error was 0.26 eV (30%) in HSE06-D3(BJ), 0.28 eV (33%) in rev-vdW-DF2, 0.48 eV (56%) in RPBE. Of 5 differences over 0.3 eV between those cases, r²SCAN+rVV10 had the right sign in 3, and was off by 0.45 eV (55%) on average. One reference was measured in supercritical CO₂, and one is our slope through two measured rates. No barrier of a metal precursor, or on a nitride, was checked. As a rough test of energies, one molecule's ligand exchanges in r²SCAN+rVV10 released this share of a whole cycle's measured heat, which includes the film's condensation: 72% for Al₂O₃. These checks, and any counts of repeated searches, are from calculations in our DFT code, another code. On our DFT code's structures for 81 cases, VASP's barriers and energies differed from that code's by a mean 0.016 eV in r²SCAN+rVV10 (1.4% of their mean size), by 0.009 eV or less in HSE06-D3(BJ) and RPBE (under 1%), and by 0.031 eV in rev-vdW-DF2 (3%). In the 38 quickest of 64 cases that were repeated whole, r²SCAN+rVV10's values differed by a median 0.013 eV (1%). But three of those searches ended with another path or site, and had values up to fourfold, or 1.5 eV, apart. RPBE has no dispersion term, so can put a state that dispersion binds, as it does a large adsorbed molecule, far too high. The methods' agreement is therefore also counted without it. A value “on a cluster” is a hybrid's on the slab, corrected to the named method on a cluster that is cut from it, and so isn't independent of that hybrid's."], "members": [{"member": "Et", "r²SCAN+rVV10": 1.02, "CCSD(T) on a cluster": 1.29, "HSE06-D3(BJ)": 1.03, "rev-vdW-DF2": 1.07, "RPBE": 1.09, "ωB97M-V on a cluster": 1.24}, {"member": "Me", "note": "Its own record lists a doubt.", "r²SCAN+rVV10": 0.9, "CCSD(T) on a cluster": 1.16, "HSE06-D3(BJ)": 0.95, "rev-vdW-DF2": 0.93, "RPBE": 1.08, "ωB97M-V on a cluster": 1.09}], "agreement": {"margin": 0.03, "all methods but CCSD(T) on a cluster and RPBE and ωB97M-V on a cluster": {"on_each_member's_sign": {"agree": 2, "disagree": 0}, "on_each_pair's_order": {"agree": 1, "disagree": 0}}, "all methods": {"on_each_member's_sign": {"agree": 2, "disagree": 0}, "on_each_pair's_order": {"agree": 0, "disagree": 0, "too_close_to_tell": 1}}, "HSE06-D3(BJ) against r²SCAN+rVV10": {"on_each_member's_sign": {"agree": 2, "disagree": 0}, "on_each_pair's_order": {"agree": 1, "disagree": 0}, "mean_difference": 0.03, "mean_absolute_difference_as_percent_of_the_mean_size": 3.1, "mean_absolute_difference_in_changes_between_members_as_percent_of_their_mean_size": 33.3}, "rev-vdW-DF2 against r²SCAN+rVV10": {"on_each_member's_sign": {"agree": 2, "disagree": 0}, "on_each_pair's_order": {"agree": 1, "disagree": 0}, "mean_difference": 0.04, "mean_absolute_difference_as_percent_of_the_mean_size": 4.2, "mean_absolute_difference_in_changes_between_members_as_percent_of_their_mean_size": 16.7}, "CCSD(T) on a cluster against r²SCAN+rVV10": {"on_each_member's_sign": {"agree": 2, "disagree": 0}, "on_each_pair's_order": {"agree": 1, "disagree": 0}, "mean_difference": 0.265, "mean_absolute_difference_as_percent_of_the_mean_size": 27.6, "mean_absolute_difference_in_changes_between_members_as_percent_of_their_mean_size": 8.3}, "RPBE against r²SCAN+rVV10": {"on_each_member's_sign": {"agree": 2, "disagree": 0}, "on_each_pair's_order": {"agree": 0, "disagree": 0, "too_close_to_tell": 1}, "mean_difference": 0.125, "mean_absolute_difference_as_percent_of_the_mean_size": 13.0, "mean_absolute_difference_in_changes_between_members_as_percent_of_their_mean_size": 91.7}, "ωB97M-V on a cluster against r²SCAN+rVV10": {"on_each_member's_sign": {"agree": 2, "disagree": 0}, "on_each_pair's_order": {"agree": 1, "disagree": 0}, "mean_difference": 0.205, "mean_absolute_difference_as_percent_of_the_mean_size": 21.4, "mean_absolute_difference_in_changes_between_members_as_percent_of_their_mean_size": 25.0}}}, {"quantity": "the largest rise on the whole way from the reactants to the products, any desorption included, in eV", "methods_and_checks": ["Plane-wave PAW DFT on slabs in VASP 6.6.1, with no zero-point terms. A learned potential proposed the structures, r²SCAN+rVV10 converged them, and any other method is a single point on those. This sort of step missed our check against measurements. Against 4 measured apparent activation energies, of silanes with silica's OH and of water with Al–CH₃, with zero-point terms added, r²SCAN+rVV10 was off by 0.27 eV on average (31% of their mean size), and too low in 2. On the same structures the error was 0.26 eV (30%) in HSE06-D3(BJ), 0.28 eV (33%) in rev-vdW-DF2, 0.48 eV (56%) in RPBE. Of 5 differences over 0.3 eV between those cases, r²SCAN+rVV10 had the right sign in 3, and was off by 0.45 eV (55%) on average. One reference was measured in supercritical CO₂, and one is our slope through two measured rates. No barrier of a metal precursor, or on a nitride, was checked. As a rough test of energies, one molecule's ligand exchanges in r²SCAN+rVV10 released this share of a whole cycle's measured heat, which includes the film's condensation: 72% for Al₂O₃. These checks, and any counts of repeated searches, are from calculations in our DFT code, another code. On our DFT code's structures for 81 cases, VASP's barriers and energies differed from that code's by a mean 0.016 eV in r²SCAN+rVV10 (1.4% of their mean size), by 0.009 eV or less in HSE06-D3(BJ) and RPBE (under 1%), and by 0.031 eV in rev-vdW-DF2 (3%). In the 38 quickest of 64 cases that were repeated whole, r²SCAN+rVV10's values differed by a median 0.013 eV (1%). But three of those searches ended with another path or site, and had values up to fourfold, or 1.5 eV, apart. RPBE has no dispersion term, so can put a state that dispersion binds, as it does a large adsorbed molecule, far too high. The methods' agreement is therefore also counted without it. A value “on a cluster” is a hybrid's on the slab, corrected to the named method on a cluster that is cut from it, and so isn't independent of that hybrid's."], "members": [{"member": "Et", "r²SCAN+rVV10": 1.02, "CCSD(T) on a cluster": 1.29, "HSE06-D3(BJ)": 1.03, "rev-vdW-DF2": 1.07, "RPBE": 1.09, "ωB97M-V on a cluster": 1.24}, {"member": "Me", "note": "Its own record lists a doubt.", "r²SCAN+rVV10": 0.9, "CCSD(T) on a cluster": 1.16, "HSE06-D3(BJ)": 0.95, "rev-vdW-DF2": 0.93, "RPBE": 1.08, "ωB97M-V on a cluster": 1.09}], "agreement": {"margin": 0.03, "all methods but CCSD(T) on a cluster and RPBE and ωB97M-V on a cluster": {"on_each_member's_sign": {"agree": 2, "disagree": 0}, "on_each_pair's_order": {"agree": 1, "disagree": 0}}, "all methods": {"on_each_member's_sign": {"agree": 2, "disagree": 0}, "on_each_pair's_order": {"agree": 0, "disagree": 0, "too_close_to_tell": 1}}, "HSE06-D3(BJ) against r²SCAN+rVV10": {"on_each_member's_sign": {"agree": 2, "disagree": 0}, "on_each_pair's_order": {"agree": 1, "disagree": 0}, "mean_difference": 0.03, "mean_absolute_difference_as_percent_of_the_mean_size": 3.1, "mean_absolute_difference_in_changes_between_members_as_percent_of_their_mean_size": 33.3}, "rev-vdW-DF2 against r²SCAN+rVV10": {"on_each_member's_sign": {"agree": 2, "disagree": 0}, "on_each_pair's_order": {"agree": 1, "disagree": 0}, "mean_difference": 0.04, "mean_absolute_difference_as_percent_of_the_mean_size": 4.2, "mean_absolute_difference_in_changes_between_members_as_percent_of_their_mean_size": 16.7}, "CCSD(T) on a cluster against r²SCAN+rVV10": {"on_each_member's_sign": {"agree": 2, "disagree": 0}, "on_each_pair's_order": {"agree": 1, "disagree": 0}, "mean_difference": 0.265, "mean_absolute_difference_as_percent_of_the_mean_size": 27.6, "mean_absolute_difference_in_changes_between_members_as_percent_of_their_mean_size": 8.3}, "RPBE against r²SCAN+rVV10": {"on_each_member's_sign": {"agree": 2, "disagree": 0}, "on_each_pair's_order": {"agree": 0, "disagree": 0, "too_close_to_tell": 1}, "mean_difference": 0.125, "mean_absolute_difference_as_percent_of_the_mean_size": 13.0, "mean_absolute_difference_in_changes_between_members_as_percent_of_their_mean_size": 91.7}, "ωB97M-V on a cluster against r²SCAN+rVV10": {"on_each_member's_sign": {"agree": 2, "disagree": 0}, "on_each_pair's_order": {"agree": 1, "disagree": 0}, "mean_difference": 0.205, "mean_absolute_difference_as_percent_of_the_mean_size": 21.4, "mean_absolute_difference_in_changes_between_members_as_percent_of_their_mean_size": 25.0}}}, {"quantity": "the saddle's energy from the gas, in eV", "methods_and_checks": ["Plane-wave PAW DFT on slabs in VASP 6.6.1, with no zero-point terms. A learned potential proposed the structures, r²SCAN+rVV10 converged them, and any other method is a single point on those. This sort of step missed our check against measurements. Against 4 measured apparent activation energies, of silanes with silica's OH and of water with Al–CH₃, with zero-point terms added, r²SCAN+rVV10 was off by 0.27 eV on average (31% of their mean size), and too low in 2. On the same structures the error was 0.26 eV (30%) in HSE06-D3(BJ), 0.28 eV (33%) in rev-vdW-DF2, 0.48 eV (56%) in RPBE. Of 5 differences over 0.3 eV between those cases, r²SCAN+rVV10 had the right sign in 3, and was off by 0.45 eV (55%) on average. One reference was measured in supercritical CO₂, and one is our slope through two measured rates. No barrier of a metal precursor, or on a nitride, was checked. As a rough test of energies, one molecule's ligand exchanges in r²SCAN+rVV10 released this share of a whole cycle's measured heat, which includes the film's condensation: 72% for Al₂O₃. These checks, and any counts of repeated searches, are from calculations in our DFT code, another code. On our DFT code's structures for 81 cases, VASP's barriers and energies differed from that code's by a mean 0.016 eV in r²SCAN+rVV10 (1.4% of their mean size), by 0.009 eV or less in HSE06-D3(BJ) and RPBE (under 1%), and by 0.031 eV in rev-vdW-DF2 (3%). In the 38 quickest of 64 cases that were repeated whole, r²SCAN+rVV10's values differed by a median 0.013 eV (1%). But three of those searches ended with another path or site, and had values up to fourfold, or 1.5 eV, apart. RPBE has no dispersion term, so can put a state that dispersion binds, as it does a large adsorbed molecule, far too high. The methods' agreement is therefore also counted without it. A value “on a cluster” is a hybrid's on the slab, corrected to the named method on a cluster that is cut from it, and so isn't independent of that hybrid's."], "members": [{"member": "Et", "r²SCAN+rVV10": 0.55, "CCSD(T) on a cluster": 0.85, "HSE06-D3(BJ)": 0.56, "rev-vdW-DF2": 0.64, "RPBE": 1.06, "ωB97M-V on a cluster": 0.8}, {"member": "Me", "note": "Its own record lists a doubt.", "r²SCAN+rVV10": 0.47, "CCSD(T) on a cluster": 0.76, "HSE06-D3(BJ)": 0.44, "rev-vdW-DF2": 0.52, "RPBE": 0.9, "ωB97M-V on a cluster": 0.7}], "agreement": {"margin": 0.03, "all methods but CCSD(T) on a cluster and RPBE and ωB97M-V on a cluster": {"on_each_member's_sign": {"agree": 2, "disagree": 0}, "on_each_pair's_order": {"agree": 1, "disagree": 0}}, "all methods": {"on_each_member's_sign": {"agree": 2, "disagree": 0}, "on_each_pair's_order": {"agree": 1, "disagree": 0}}, "HSE06-D3(BJ) against r²SCAN+rVV10": {"on_each_member's_sign": {"agree": 2, "disagree": 0}, "on_each_pair's_order": {"agree": 1, "disagree": 0}, "mean_difference": -0.01, "mean_absolute_difference_as_percent_of_the_mean_size": 3.9, "mean_absolute_difference_in_changes_between_members_as_percent_of_their_mean_size": 50.0}, "rev-vdW-DF2 against r²SCAN+rVV10": {"on_each_member's_sign": {"agree": 2, "disagree": 0}, "on_each_pair's_order": {"agree": 1, "disagree": 0}, "mean_difference": 0.07, "mean_absolute_difference_as_percent_of_the_mean_size": 13.7, "mean_absolute_difference_in_changes_between_members_as_percent_of_their_mean_size": 50.0}, "CCSD(T) on a cluster against r²SCAN+rVV10": {"on_each_member's_sign": {"agree": 2, "disagree": 0}, "on_each_pair's_order": {"agree": 1, "disagree": 0}, "mean_difference": 0.295, "mean_absolute_difference_as_percent_of_the_mean_size": 57.8, "mean_absolute_difference_in_changes_between_members_as_percent_of_their_mean_size": 12.5}, "RPBE against r²SCAN+rVV10": {"on_each_member's_sign": {"agree": 2, "disagree": 0}, "on_each_pair's_order": {"agree": 1, "disagree": 0}, "mean_difference": 0.47, "mean_absolute_difference_as_percent_of_the_mean_size": 92.2, "mean_absolute_difference_in_changes_between_members_as_percent_of_their_mean_size": 100.0}, "ωB97M-V on a cluster against r²SCAN+rVV10": {"on_each_member's_sign": {"agree": 2, "disagree": 0}, "on_each_pair's_order": {"agree": 1, "disagree": 0}, "mean_difference": 0.24, "mean_absolute_difference_as_percent_of_the_mean_size": 47.1, "mean_absolute_difference_in_changes_between_members_as_percent_of_their_mean_size": 25.0}}}, {"quantity": "the adsorption energy, in eV", "methods_and_checks": ["Plane-wave PAW DFT on slabs in VASP 6.6.1, with no zero-point terms. A learned potential proposed the structures, r²SCAN+rVV10 converged them, and any other method is a single point on those. This sort of step missed our check against measurements. Against 4 measured apparent activation energies, of silanes with silica's OH and of water with Al–CH₃, with zero-point terms added, r²SCAN+rVV10 was off by 0.27 eV on average (31% of their mean size), and too low in 2. On the same structures the error was 0.26 eV (30%) in HSE06-D3(BJ), 0.28 eV (33%) in rev-vdW-DF2, 0.48 eV (56%) in RPBE. Of 5 differences over 0.3 eV between those cases, r²SCAN+rVV10 had the right sign in 3, and was off by 0.45 eV (55%) on average. One reference was measured in supercritical CO₂, and one is our slope through two measured rates. No barrier of a metal precursor, or on a nitride, was checked. As a rough test of energies, one molecule's ligand exchanges in r²SCAN+rVV10 released this share of a whole cycle's measured heat, which includes the film's condensation: 72% for Al₂O₃. These checks, and any counts of repeated searches, are from calculations in our DFT code, another code. On our DFT code's structures for 81 cases, VASP's barriers and energies differed from that code's by a mean 0.016 eV in r²SCAN+rVV10 (1.4% of their mean size), by 0.009 eV or less in HSE06-D3(BJ) and RPBE (under 1%), and by 0.031 eV in rev-vdW-DF2 (3%). In the 38 quickest of 64 cases that were repeated whole, r²SCAN+rVV10's values differed by a median 0.013 eV (1%). But three of those searches ended with another path or site, and had values up to fourfold, or 1.5 eV, apart. RPBE has no dispersion term, so can put a state that dispersion binds, as it does a large adsorbed molecule, far too high. The methods' agreement is therefore also counted without it. A value “on a cluster” is a hybrid's on the slab, corrected to the named method on a cluster that is cut from it, and so isn't independent of that hybrid's."], "members": [{"member": "Et", "r²SCAN+rVV10": -0.46, "CCSD(T) on a cluster": -0.44, "HSE06-D3(BJ)": -0.48, "rev-vdW-DF2": -0.43, "RPBE": -0.03, "ωB97M-V on a cluster": -0.44}, {"member": "Me", "note": "Its own record lists a doubt. In its adsorbed state a bond of the surface's own has already changed.", "r²SCAN+rVV10": -0.43, "CCSD(T) on a cluster": -0.4, "HSE06-D3(BJ)": -0.51, "rev-vdW-DF2": -0.41, "RPBE": -0.18, "ωB97M-V on a cluster": -0.39}], "agreement": {"margin": 0.03, "all methods but CCSD(T) on a cluster and RPBE and ωB97M-V on a cluster": {"on_each_member's_sign": {"agree": 2, "disagree": 0}, "on_each_pair's_order": {"agree": 0, "disagree": 0, "too_close_to_tell": 1}}, "all methods": {"on_each_member's_sign": {"agree": 1, "disagree": 0, "too_close_to_tell": 1}, "on_each_pair's_order": {"agree": 0, "disagree": 1}}, "HSE06-D3(BJ) against r²SCAN+rVV10": {"on_each_member's_sign": {"agree": 2, "disagree": 0}, "on_each_pair's_order": {"agree": 0, "disagree": 0, "too_close_to_tell": 1}, "mean_difference": -0.05, "mean_absolute_difference_as_percent_of_the_mean_size": 11.2, "mean_absolute_difference_in_changes_between_members_as_percent_of_their_mean_size": 200.0}, "rev-vdW-DF2 against r²SCAN+rVV10": {"on_each_member's_sign": {"agree": 2, "disagree": 0}, "on_each_pair's_order": {"agree": 0, "disagree": 0, "too_close_to_tell": 1}, "mean_difference": 0.025, "mean_absolute_difference_as_percent_of_the_mean_size": 5.6, "mean_absolute_difference_in_changes_between_members_as_percent_of_their_mean_size": 33.3}, "CCSD(T) on a cluster against r²SCAN+rVV10": {"on_each_member's_sign": {"agree": 2, "disagree": 0}, "on_each_pair's_order": {"agree": 0, "disagree": 0, "too_close_to_tell": 1}, "mean_difference": 0.025, "mean_absolute_difference_as_percent_of_the_mean_size": 5.6, "mean_absolute_difference_in_changes_between_members_as_percent_of_their_mean_size": 33.3}, "RPBE against r²SCAN+rVV10": {"on_each_member's_sign": {"agree": 1, "disagree": 0, "too_close_to_tell": 1}, "on_each_pair's_order": {"agree": 0, "disagree": 0, "too_close_to_tell": 1}, "mean_difference": 0.34, "mean_absolute_difference_as_percent_of_the_mean_size": 76.4, "mean_absolute_difference_in_changes_between_members_as_percent_of_their_mean_size": 600.0}, "ωB97M-V on a cluster against r²SCAN+rVV10": {"on_each_member's_sign": {"agree": 2, "disagree": 0}, "on_each_pair's_order": {"agree": 0, "disagree": 0, "too_close_to_tell": 1}, "mean_difference": 0.03, "mean_absolute_difference_as_percent_of_the_mean_size": 6.7, "mean_absolute_difference_in_changes_between_members_as_percent_of_their_mean_size": 66.7}}}, {"quantity": "the reaction energy, in eV", "methods_and_checks": ["Plane-wave PAW DFT on slabs in VASP 6.6.1, with no zero-point terms. A learned potential proposed the structures, r²SCAN+rVV10 converged them, and any other method is a single point on those. This sort of step missed our check against measurements. Against 4 measured apparent activation energies, of silanes with silica's OH and of water with Al–CH₃, with zero-point terms added, r²SCAN+rVV10 was off by 0.27 eV on average (31% of their mean size), and too low in 2. On the same structures the error was 0.26 eV (30%) in HSE06-D3(BJ), 0.28 eV (33%) in rev-vdW-DF2, 0.48 eV (56%) in RPBE. Of 5 differences over 0.3 eV between those cases, r²SCAN+rVV10 had the right sign in 3, and was off by 0.45 eV (55%) on average. One reference was measured in supercritical CO₂, and one is our slope through two measured rates. No barrier of a metal precursor, or on a nitride, was checked. As a rough test of energies, one molecule's ligand exchanges in r²SCAN+rVV10 released this share of a whole cycle's measured heat, which includes the film's condensation: 72% for Al₂O₃. These checks, and any counts of repeated searches, are from calculations in our DFT code, another code. On our DFT code's structures for 81 cases, VASP's barriers and energies differed from that code's by a mean 0.016 eV in r²SCAN+rVV10 (1.4% of their mean size), by 0.009 eV or less in HSE06-D3(BJ) and RPBE (under 1%), and by 0.031 eV in rev-vdW-DF2 (3%). In the 38 quickest of 64 cases that were repeated whole, r²SCAN+rVV10's values differed by a median 0.013 eV (1%). But three of those searches ended with another path or site, and had values up to fourfold, or 1.5 eV, apart. RPBE has no dispersion term, so can put a state that dispersion binds, as it does a large adsorbed molecule, far too high. The methods' agreement is therefore also counted without it. A value “on a cluster” is a hybrid's on the slab, corrected to the named method on a cluster that is cut from it, and so isn't independent of that hybrid's."], "members": [{"member": "Et", "r²SCAN+rVV10": -1.27, "HSE06-D3(BJ)": -1.28, "rev-vdW-DF2": -1.18, "RPBE": -1.34}, {"member": "Me", "note": "Its own record lists a doubt.", "r²SCAN+rVV10": -1.22, "HSE06-D3(BJ)": -1.23, "rev-vdW-DF2": -1.15, "RPBE": -1.15}], "agreement": {"margin": 0.03, "all methods but RPBE": {"on_each_member's_sign": {"agree": 2, "disagree": 0}, "on_each_pair's_order": {"agree": 0, "disagree": 0, "too_close_to_tell": 1}}, "all methods": {"on_each_member's_sign": {"agree": 2, "disagree": 0}, "on_each_pair's_order": {"agree": 0, "disagree": 0, "too_close_to_tell": 1}}, "HSE06-D3(BJ) against r²SCAN+rVV10": {"on_each_member's_sign": {"agree": 2, "disagree": 0}, "on_each_pair's_order": {"agree": 1, "disagree": 0}, "mean_difference": -0.01, "mean_absolute_difference_as_percent_of_the_mean_size": 0.8, "mean_absolute_difference_in_changes_between_members_as_percent_of_their_mean_size": 0.0}, "rev-vdW-DF2 against r²SCAN+rVV10": {"on_each_member's_sign": {"agree": 2, "disagree": 0}, "on_each_pair's_order": {"agree": 0, "disagree": 0, "too_close_to_tell": 1}, "mean_difference": 0.08, "mean_absolute_difference_as_percent_of_the_mean_size": 6.4, "mean_absolute_difference_in_changes_between_members_as_percent_of_their_mean_size": 40.0}, "RPBE against r²SCAN+rVV10": {"on_each_member's_sign": {"agree": 2, "disagree": 0}, "on_each_pair's_order": {"agree": 1, "disagree": 0}, "mean_difference": 0.0, "mean_absolute_difference_as_percent_of_the_mean_size": 5.6, "mean_absolute_difference_in_changes_between_members_as_percent_of_their_mean_size": 280.0}}}]}